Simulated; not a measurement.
{"formula": "VN", "space_group": "Fm-3m", "property": "relaxed structure and ground state", "method": {"name": "LAK", "program": "VASP 6.6.1", "in_general": "The crystal is relaxed with density functional theory in VASP, a plane-wave PAW code, using LAK, a meta-GGA functional, with spin. DFT starts from a learned potential's guess (PET-MAD or PET-OMat) where that lies near the starting structure, and from the starting structure too where the guess goes far. A few collinear magnetic orders are tried wherever a moment survives, and the relaxation keeps the starting symmetry unless such an order lowers it. All this is at 0 K, for perfectly ordered crystals, without zero-point energy, spin–orbit coupling, a Hubbard U or long-range dispersion forces. VASP gives the energies, forces and stresses, and our own optimiser moves the atoms and the cell, with the stress corrected for the finite cutoff."}, "structure": {"cell": {"a": 4.2}, "sites": [["V", "4a", 0, 0, 0], ["N", "4b", 0.5, 0.5, 0.5]], "relaxed_in": "LAK", "starting_structure": "a measured one from the Crystallography Open Database", "before_relaxation": {"space_group": "Fm-3m", "cell": {"a": 4.133}, "sites": [["V", "4a", 0, 0, 0], ["N", "4b", 0.5, 0.5, 0.5]]}}, "values": {"volume_Å3_per_atom": 9.26, "density_g_per_cm3": 5.82, "formation_energy_eV_per_atom": -1.13, "band_gap_eV": 0.0, "magnetic_order": "antiferromagnetic", "net_spin_moment_μB_per_formula_unit": 0.0, "largest_atomic_spin_moment_μB": 1.28}, "measured": ["Measured at an unlisted temperature: a = 4.133 Å (Sharygin et al., Minerals, 2020; COD 1557477). The relaxed volume is 4.9% larger."], "notes_on_the_results": {"notes": ["Relaxed VN: space group Fm-3m, 2 atoms in the primitive cell, 9.26 Å³ per atom, 5.82 g/cm³", "Neighbours: V has 6 N at 2.10 Å and 12 V at 2.97 Å [VN₆ octahedron]. N has 6 V at 2.10 Å.", "Formation energy: −1.130 eV per atom, from bcc V (space group Im-3m, antiferromagnetic in LAK, unlike the real metal) and N₂ molecules.", "Magnetism: antiferromagnetic, with no net moment. Spins are opposed in half of the V–V pairs at 2.97 Å and in 2/3 at 4.20 Å. The spins form (110) layers 1.5 Å apart, two up and two down. The pairs that N bridges at over 140° are V–N–V at 4.20 Å (180°), 2/3 opposed. The moments within atomic spheres, whose radii are about 0.4 of each atom's shortest bond and so grow with it, are V ±1.28 μB.", "This is the lowest state found from nine collinear starts. On the structure relaxed from parallel spins, rougher runs with fewer k-points give the states these energies in meV per V, by the share of V–V pairs that are opposed: half at 2.98 Å and all at 4.21 Å, −176; 7/12 at 2.98 Å and half at 4.21 Å, −151; 2/3 at 2.98 Å and none at 4.21 Å, −149; this order (half at 2.98 Å and 2/3 at 4.21 Å), −141; parallel, 0. With each relaxed and with the full k-points, this state lies 189 meV per V below parallel spins. The order that is lowest in the list ends 12.4 meV per V above this one. The list leaves out further states, from −137 up.", "This order strains the crystal by up to 2.1% and shifts atoms by up to 0.07 Å, which is averaged out in the structure above. Before that averaging, V has 6 N (2 at 2.07, 2 at 2.09 and 2 at 2.15 Å).", "Band gap (LAK): none, so it is a metal. The density of states at the Fermi level, averaged over about 0.1 eV, is 0.70 per eV per atom."]}, "run_times": {"this_calculation": ["VASP, LAK single point, 13 runs (light settings): from 25 s (2 atoms, 13×13×13 k-mesh) to 9.8 min (8 atoms, 864 k-points, spin-polarised) on 4 vCPUs, summing to 43 min.", "VASP, LAK single point, 2 runs (8 atoms, spin-polarised): 3.8 min (600 k-points) and 8.2 min (1,024 k-points, light settings) on 16 vCPUs (AMD EPYC).", "The learned potential PET-OMat, finite-difference Hessian to precondition DFT's relaxation, 9 runs: from 7 s (4 atoms) to 13 s (8 atoms) on 4 vCPUs, summing to 84 s.", "VASP, LAK relaxation, 4 runs (spin-polarised): from 3.8 min (4 atoms, 500 k-points, 3 steps) to 6.0 min (2 atoms, 14×14×14 k-mesh, 6 steps) on 4 vCPUs (Intel Xeon), summing to 18 min.", "VASP, LAK relaxation, 5 runs (spin-polarised): from 4.7 min (4 atoms, 2,916 k-points, 4 steps) to 11 min (8 atoms, 280 k-points, 6 steps) on 16 vCPUs, summing to 38 min.", "VASP, LAK single point with band energies (8 atoms, 600 k-points, bands at 275 k-points, spin-polarised): 10 min on 16 vCPUs (AMD EPYC).", "Together these used 20 vCPU-hours."]}}